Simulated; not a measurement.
{"formula": "Y2NiAl3", "space_group": "P6_3/mmc", "property": "Bader charges", "method": {"name": "r²SCAN, with Bader's analysis of the density", "program": "our DFT code", "known_error": "In our tests on over 100 crystals, our DFT code's and VASP's mean charges of an element differed by 0.01 e in the median, and by about 0.3 e at most, in perchlorates, where our DFT code's match a calculation with all the electrons."}, "notes": ["A Bader charge is not an oxidation state: in a salt it's usually smaller, and in an alloy it also counts how the atoms share the space.", "Our own script averages the atoms' charges, and gives any maximum of the density on a bond between two like atoms of a non-metal or metalloid to those atoms.", "Electrons between the atoms, as in an electride, count as an atom's unless the density has a maximum there."], "structure": {"cell": {"a": 5.509, "c": 8.573}, "sites": [["Y", "4f", "1/3", "2/3", 0.0626], ["Ni", "2a", 0, 0, 0], ["Al", "6h", 0.837, 0.674, 0.25]], "relaxed_in": "r²SCAN", "starting_structure": "a calculated one from the Alexandria database"}, "values": {"mean_charges_e": {"Y": 1.42, "Ni": -1.67, "Al": -0.39}, "mean_basin_volumes_Å3": {"Y": 16.4, "Ni": 22.1, "Al": 19.2}}, "ground_state": {"method": "r²SCAN", "program": "our DFT code", "energy_above_hull_meV_per_atom": 57, "magnetic_order": "none"}, "run_times": {"this_property": ["Our DFT code, r²SCAN single point with Bader charges (12 atoms, 486 k-points): 26 s on 4 vCPUs (AMD EPYC)."]}}